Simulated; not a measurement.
{"step": "H2O* → OH* + H*", "covered_by": "C2H5*, 6 in the cell, or 5.9 a nm²", "face": "Ru(0001)", "about": "Part of a network of reactions for the thermal atomic layer deposition of Ru on itself. The slab was cut from the crystal at rev-vdW-DF2's lattice (a = 2.711, c = 4.276 Å), and is 6.4 Å thick, with its lowest 50% of atoms held. In rev-vdW-DF2's tests of this slab with Cl, CO and an adatom, a finer k-mesh than the energies' moved an energy of adsorption by up to 0.01 eV (0.5%), a wider cell (where the site was the same) by 0.01 eV (0.6%), and more held layers by 0.07 eV (3.3%), where the percentages are of those energies' mean size.", "method": "Plane-wave PAW DFT in our DFT code. rev-vdW-DF2 made the structures and vibrations, from starts that learned potentials proposed, and r²SCAN+rVV10, optB88-vdW and RPBE are single points on those structures. optB88-vdW is close kin to rev-vdW-DF2, so their agreement shows little. RPBE has no dispersion, so it binds large fragments too weakly, to the slab and to each other. A star marks what is adsorbed. Energies are electronic, with no zero-point energy unless they say so. PET-MAD ran with D3 dispersion. The slab is Ru64, with its lowest 32 atoms held, in a cell of 1.02 nm² by 25 Å, with a dipole correction. Its k-mesh is 2×2 shifted for structures and 3×3 shifted for energies, which are extrapolated from a Gaussian smearing of 0.2 eV. Each energy had a search for lower electronic states. rev-vdW-DF2's also tested for a magnet, and the other methods have spin only where it found one. In a bond or a structure the slab's atoms are marked (s) and the layer's (l), and z is from the slab's highest atom under the layer alone. Atoms count as bonded within 1.22 times the sum of their covalent radii plus 0.1 Å, and hollows of different stacking aren't told apart. Wavenumbers are with the slab held still, so by the reduced mass the stretch of a bond to one of its atoms is too low, by up to about half where that atom is much the lighter. The layer is held still too, so the stretch of a heavy atom's bond to one of its light atoms can be several times too low. The layer's copies are spectators, and whatever the equation names is added to them. Every structure has that same count, which stay whole on the slab but are arranged anew, and its energy is taken against the layer alone, as its own search arranged it, which needn't be the lowest way. What is added can squeeze the spectators into the rest of a small cell, which can cost more than on a wide face at this coverage. Only a metal atom that is added, bare or in a complex, may bond to spectators, and not if one of its ligands is their like. Any other bond to one counts as another species, and so as another step. Whether such a layer would form, or last at a process's temperature, isn't tested here. Each reactant and product is at its lowest found, in a cell of its own with the whole layer.", "the_layer_alone_in_rev-vdW-DF2": {"copies_by_their_bonds": {"C to 3 Ru; H to 1 Ru": 2, "C to 1 Ru": 2, "C to 3 Ru; H to 1 Ru (×2)": 1, "C to 2 Ru; H to 1 Ru": 1}}, "search": "The learned potential PET-MAD began 18 scans and 40 guesses with the bonds half made, tried tops in 64 further arrangements of the spectators, and refined the lowest. DFT tried 3 of its lowest paths, and a lower one may exist. Moves between sites, of the spectators too, are taken to be faster than the step.", "known_errors": ["Against 15 barriers of small molecules on Ru, Rh, Ir and NiAl, derived from measurements (three are those of functionals that match molecular beams, one of them RPBE), the mean absolute error was 0.41 eV (46% of the mean size) in rev-vdW-DF2, 0.50 (55%) in r²SCAN+rVV10, 0.35 (39%) in optB88-vdW and 0.16 (18%) in RPBE. On average rev-vdW-DF2 put the 7 from the gas 0.56 eV (77%) too low, the 5 splittings on the surface 0.29 eV (31%) too low and the 3 recombinations 0.28 eV (22%) too high. In rev-vdW-DF2, 29 differences between them of over 0.2 eV (0.87 on average) were 58% off, and 86% had the right sign. So rev-vdW-DF2 missed our pass mark (0.2 eV and 25%, with differences under 50% off and 85% right in sign). RPBE met it. Trends between faces are barely tested. No measured case had a halogen, a precursor or a large ligand, or was on Mo or a silicide.", "That check is of clean faces. Among spectators only two values were checked, water's binding among O on Ru and CO's barrier to burning among O on Rh (with 0.44 of a layer, against the measured 0.5), and the mean absolute error was 0.18 eV (20% of the mean size) in rev-vdW-DF2, 0.33 (37%) in r²SCAN+rVV10, 0.18 (21%) in optB88-vdW and 0.27 (30%) in RPBE. These are too few for a pass.", "A lower arrangement may exist. A fragment that is no step's reactant has seldom had such a start.", "Of 161 random states and tops on covered faces, a search twice as long from another seed found one lower by over 0.1 eV for 29 (18%), by 1.12 eV at most, and only a higher one for 25. It found one for 1 of the 2 that had none.", "In 14 random cases with no spin in the narrower cells, VASP's r²SCAN+rVV10 gave the saddles' heights over their two ends within 0.008 eV of this program's on average (1.0% of their mean size), and 0.04 eV at worst."], "outcome": "The top is a saddle that was converged on DFT's forces, with a negative curvature along its mode. DFT relaxations from its two sides gave the structures before and after it. Those could stop at 0.05 eV/Å, so either may be a shelf and no true minimum.", "top_above_the_reactants_eV": {"covered": {"rev-vdW-DF2": 0.65, "r²SCAN+rVV10": 0.59, "optB88-vdW": 0.7, "RPBE": 1.11, "range": "0.52 eV, 68% of their mean size (0.11 eV without RPBE)"}, "clean": {"rev-vdW-DF2": 0.81, "r²SCAN+rVV10": 0.87, "optB88-vdW": 0.84, "RPBE": 0.89}}, "top_above_the_free_molecule_eV": {"covered": {"rev-vdW-DF2": 0.44, "r²SCAN+rVV10": 0.35, "optB88-vdW": 0.46, "RPBE": 1.12, "range": "0.77 eV, 130% of their mean size (0.11 eV without RPBE)", "signs": "agree"}, "clean": {"rev-vdW-DF2": 0.2, "r²SCAN+rVV10": 0.12, "optB88-vdW": 0.23, "RPBE": 0.72}}, "top_above_the_products_eV": {"covered": {"rev-vdW-DF2": 1.05, "r²SCAN+rVV10": 1.17, "optB88-vdW": 1.08, "RPBE": 1.01, "range": "0.16 eV, 15% of their mean size (0.12 eV without RPBE)"}, "clean": {"rev-vdW-DF2": 1.34, "r²SCAN+rVV10": 1.49, "optB88-vdW": 1.33, "RPBE": 1.17}}, "reaction_energy_eV": {"covered": {"rev-vdW-DF2": -0.4, "r²SCAN+rVV10": -0.58, "optB88-vdW": -0.38, "RPBE": 0.1, "range": "0.68 eV, 186% of their mean size (0.20 eV without RPBE)", "signs": "differ, but only by RPBE's"}, "clean": {"rev-vdW-DF2": -0.53, "r²SCAN+rVV10": -0.62, "optB88-vdW": -0.49, "RPBE": -0.28}}, "rise_of_the_top_from_the_clean_face_eV": {"rev-vdW-DF2": 0.25, "r²SCAN+rVV10": 0.22, "optB88-vdW": 0.23, "RPBE": 0.4, "range": "0.18 eV, 65% of their mean size (0.03 eV without RPBE)", "signs": "agree"}, "rates": {"about": "By transition-state theory, at kT/h over the highest in free energy of the top and the two sides, with no tunnelling, diffusion or count of equivalent paths. Where two fragments meet, a constant is per site, and is to be multiplied by both coverages. The adsorbate's atoms vibrate harmonically on a rigid slab, with imaginary modes and those under 50 cm⁻¹ raised to that, which understates the entropy of what is loosely bound. They leave out the layer's own vibrations and the entropy of its arrangements.", "°C": [200, 300, 400], "forward": {"rev-vdW-DF2_zero_point_change_to_the_top_eV": -0.16, "rev-vdW-DF2_prefactor_over_the_top_at_300_°C_per_s": "6.3e+10", "log10_rate_constant_per_s": {"rev-vdW-DF2": [5.7, 6.5, 7.2], "r²SCAN+rVV10": [6.3, 7.1, 7.6], "optB88-vdW": [5.1, 6.1, 6.8], "RPBE": [0.7, 2.4, 3.7], "range": [5.6, 4.7, 3.9], "range_without_RPBE": [1.2, 1.0, 0.8]}}, "backward": {"rev-vdW-DF2_zero_point_change_to_the_top_eV": -0.08, "rev-vdW-DF2_prefactor_over_the_top_at_300_°C_per_s": "1.7e+13", "log10_rate_constant_per_s": {"rev-vdW-DF2": [2.8, 4.7, 6.0], "r²SCAN+rVV10": [1.5, 3.6, 5.1], "optB88-vdW": [2.5, 4.4, 5.8], "RPBE": [3.2, 5.0, 6.3], "range": [1.7, 1.4, 1.2], "range_without_RPBE": [1.3, 1.1, 0.9]}}, "from_the_gas": {"about": "Of an ideal gas that is trapped at every collision, and then either leaves or takes this step, on 15 sites a nm². It assumes a free way to where the path begins, which may be a ready hole in the layer, so the real chance may be orders of magnitude lower.", "collisions_per_site_and_s_at_10_Pa": [19000.0, 17000.0, 16000.0], "log10_chance_per_collision_if_the_way_in_is_free": {"rev-vdW-DF2": [-6.5, -5.8, -5.3], "r²SCAN+rVV10": [-5.5, -5.0, -4.6], "optB88-vdW": [-6.7, -6.0, -5.5], "RPBE": [-13.7, -11.8, -10.4], "range": [8.2, 6.8, 5.8], "range_without_RPBE": [1.2, 1.0, 0.9]}}}, "in_rev-vdW-DF2": {"apart": {"H2O*": "it lies clear of the slab", "H*": "H to 3 Ru", "OH*": "O to 2 Ru"}, "along_the_path": {"before": {"eV_against_the_top_on_the_structures_mesh": -0.49, "parting_O1–H2_Å": 0.99, "bonded": "O to 1 Ru"}, "top": {"eV_against_the_top_on_the_structures_mesh": 0.0, "parting_O1–H2_Å": 1.41, "bonded": "O to 1 Ru; H to 2 Ru"}, "after": {"eV_against_the_top_on_the_structures_mesh": -0.53, "parting_O1–H2_Å": 2.35, "bonded": "O to 1 Ru; H to 3 Ru"}}, "at_the_top": {"bonds_to_the_slab_Å": {"O1–Ru(s)": [2.16], "H2–Ru(s)": [1.9, 1.99]}, "own_bonds_Å": {"O1–H3": 0.97}, "bader_charge_e": -0.36, "bader_charges_e": {"O1": -1.03, "H2": 0.14, "H3": 0.52}, "work_function_eV": {"the_layer_alone": 3.65, "with_it": 3.78}, "wavenumbers_cm-1": "1096i 187 226 337 357 647 795 989 3630", "to_the_nearest_spectators_Å": ["H3–H(l) 1.90", "O1–H(l) 2.14", "H2–H(l) 2.31"], "structure_Å": "O1 0.00 0.00 2.08; H2 0.31 -1.10 1.26; H3 -0.93 -0.12 2.34; Ru(s) -0.02 0.35 -0.05; Ru(s) 1.40 -2.01 0.01; H(l) -2.78 0.29 2.22; H(l) 1.70 0.68 3.20; H(l) -1.38 -2.56 1.85"}}, "notes": ["H2O* is bound differently on the clean face (O to 1 Ru), so the two faces' values are of unlike states."], "run_times": ["a search for a fragment's layers with the learned potential PET-MAD (141 atoms): 2,943 s on 16 vCPUs (AMD EPYC).", "anneals by molecular dynamics, and relaxations with a learned potential, and not DFT (106 atoms): 96 s on one shared H100.", "relaxations with a learned potential, and not DFT (106 atoms): 2 s on one shared H100.", "rev-vdW-DF2 relaxation of a slab in our DFT code, 4 runs (106 atoms): 75 to 113 s each on 16 vCPUs (AMD EPYC).", "rev-vdW-DF2 single point on a slab in our DFT code, with a search for lower electronic states, 3 runs (106 to 109 atoms): 28 to 555 s each on 16 vCPUs (AMD EPYC, Intel Xeon).", "a search for a fragment's poses with the learned potential PET-MAD (67 atoms): 61 s on 16 vCPUs (AMD EPYC).", "a search for a step's saddles with the learned potential PET-MAD, 2 runs (67 to 109 atoms): 296 to 748 s each on 16 vCPUs (AMD EPYC).", "a search for a fragment's poses among spectators with the learned potential PET-MAD (109 atoms): 426 s on 16 vCPUs (AMD EPYC).", "rev-vdW-DF2 search for a saddle and its ends in our DFT code, with the learned potential PET-MAD choosing the steps (109 atoms): 2,134 s on 16 vCPUs (Intel Xeon).", "r²SCAN+rVV10 single point on a slab in our DFT code, with a search for lower electronic states, 2 runs (106 to 109 atoms): 173 to 183 s each on 16 vCPUs (AMD EPYC).", "optB88-vdW single point on a slab in our DFT code, with a search for lower electronic states, 2 runs (106 to 109 atoms): 52 to 81 s each on 16 vCPUs (AMD EPYC, Intel Xeon).", "RPBE single point on a slab in our DFT code, with a search for lower electronic states, 2 runs (106 to 109 atoms): 40 to 47 s each on 16 vCPUs (AMD EPYC).", "rev-vdW-DF2 force constants of an adsorbate by finite differences in our DFT code (109 atoms): 974 s on 16 vCPUs (Intel Xeon)."]}